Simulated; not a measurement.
{"formula": "RbCd(NO2)3", "space_group": "R3", "property": "second-order optical susceptibility", "method": {"name": "r²SCAN perturbation theory to third order, for the electrons at low frequency with the ions held", "program": "The DFT code, with our own scripts for the figures over directions", "known_error": "In our tests on 17 crystals with gaps over 1.5 eV in r²SCAN, a main entry was typically 15% from the one measured with infrared light and at worst 3 times it, in NaNO₂, and small entries were far rougher."}, "notes": ["The response has local fields but no excitons, and keeps r²SCAN's own gap, which is about 2.7 eV on its k-mesh, though a mesh can miss the band edges.", "d is half of χ⁽²⁾, in Voigt's notation with x along a and z along c. Symmetry, and Kleinman's at low frequency, gives the entries that aren't listed, and all change sign in the inverted crystal.", "A powder's d is Kurtz and Perry's root mean square over orientations, which ignores phase matching. The largest d is a size, without its sign.", "Miller's ratio is the powder's d over the cube of the mean linear susceptibility.", "The remaining notes are on the crystal's structure and ground state.", "The gap in r²SCAN is typically 20 to 30% too narrow, by our tests."], "caution": "The crystal's structure or ground state is in some doubt; see the notes after the results.", "structure": {"cell": {"a": 7.627, "c": 9.189}, "sites": [["Rb", "3a", 0, 0, 0], ["Cd", "3a", 0, 0, 0.4649], ["N", "9b", 0.1719, 0.3877, 0.3082], ["O", "9b", 0.0032, 0.2339, 0.2833], ["O", "9b", 0.1091, 0.7329, 0.4137]], "relaxed_in": "r²SCAN", "starting_structure": "a measured one from the Crystallography Open Database"}, "values": {"powder_d_pm_per_V": 4.57, "largest_d_with_pump_and_harmonic_polarised_alike_pm_per_V": 7.29, "light_polarised_for_that_d": "along c", "d_pm_per_V": {"d33": -7.29, "d31": -2.6, "d22": -0.31, "d11": 0.28}, "refractive_indices_for_light_polarised": {"across c": 1.663, "along c": 1.66}, "miller_ratio_pm_per_V": 0.834}, "ground_state": {"method": "r²SCAN", "program": "dft", "energy_above_hull_meV_per_atom": 98, "magnetic_order": "none"}, "notes_on_the_results": {"notes": ["The remaining notes are on the crystal's structure and ground state.", "Learned potentials relaxed some other structures of this formula and put them higher, and DFT didn't calculate them, so one may still be lower."]}, "run_times": {"this_property": ["r²SCAN DFPT Raman tensors and χ⁽²⁾ with their ground state (11 atoms, 5×5×5 k-mesh, further k-points of its own for the field's response): 25 s on 16 vCPUs (AMD EPYC)."]}}